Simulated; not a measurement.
{"formula": "CrTiVSe4", "space_group": "Cm", "property": "altermagnetism and spin splitting", "method": {"name": "r²SCAN", "program": "dft", "known_error": "Its classing of a given order agreed with a second analysis for all 137 antiferromagnets in our tests, so it is as sure as the calculated order and structure."}, "notes": ["These values belong to the calculated collinear order, which may well not be the real one, and another order would have others.", "In the calculated order, spins are opposed in all of the Cr–V pairs at 3.10 Å and in none of the Ti–V pairs at 3.10 Å. The real crystal's pattern can be another.", "The remaining notes are on the crystal's structure and ground state.", "r²SCAN can choose the wrong magnetic order, or give one to a crystal that really has none."], "caution": "The crystal's structure or ground state is in some doubt; see the notes after the results.", "values": {"is_altermagnet": false, "largest_spin_moment_within_a_sphere_μB": 2.83}, "structure": {"cell": {"a": 13.449, "b": 3.649, "c": 6.382, "beta": 117.01}, "sites": [["Cr", "2a", 0, 0, 0], ["Ti", "2a", 0.4848, 0, 0.4303], ["V", "2a", 0.742, 0, 0.7253], ["Se", "2a", 0.1095, 0, 0.7518], ["Se", "2a", 0.3799, 0, 0.7032], ["Se", "2a", 0.6237, 0, 0.2631], ["Se", "2a", 0.861, 0, 0.1708]], "relaxed_in": "r²SCAN", "starting_structure": "a calculated one, made by putting other elements into a structure from the Materials Project or the Crystallography Open Database and relaxing it with the learned potential PET-OMat"}, "ground_state": {"method": "r²SCAN", "program": "dft", "energy_above_hull_meV_per_atom": 26, "magnetic_order": "antiferromagnetic"}, "notes_on_the_results": {"notes": ["It isn't an altermagnet, since a translation takes one spin's atoms to the other's, which makes the two spins' bands the same at every k-point. None of the orders that were searched is one.", "The remaining notes are on the crystal's structure and ground state.", "Against the structure on which the magnetic orders were first compared, the lowest one's relaxation shifts atoms by up to 0.10 Å.", "Calculated moments can open a gap as narrow as this crystal's in one that is really a metal, as r²SCAN's do in TaSe₂, though a real gap may also be wider."]}}